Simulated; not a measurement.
{"formula": "BiI2F", "space_group": "Immm", "property": "spin–orbit splittings at the band edges", "method": {"name": "r²SCAN with spin–orbit coupling", "program": "dft", "known_error": "In our tests on 11 semiconductors with no atom heavier than tellurium, r²SCAN's split-off energies were typically 5% under the measured ones (in Carrier and Wei, arXiv:cond-mat/0403409), while its gaps are usually too narrow, and its spin splittings have had only one test against measurement (Sakano et al., arXiv:1205.3005)."}, "notes": ["The bands, and so the gap, were made self-consistent with spin–orbit coupling, with no atom moved.", "The crystal has an inversion, which with time reversal keeps every level twofold, so no band's spins are split.", "Coordinates of k are in the reciprocal axes of the conventional cell.", "The remaining notes are on the crystal's structure and ground state.", "Without spin–orbit coupling, the gap in r²SCAN+rVV10 of a compound of Pb, Bi or Po can be far wider than the real one, as it is in PbTe and Bi₂Te₃.", "With spin–orbit coupling a gap in r²SCAN+rVV10 is usually too narrow, so it needn't be nearer the real one than the gap without."], "structure": {"cell": {"a": 4.351, "b": 4.523, "c": 14.307}, "sites": [["Bi", "2a", 0, 0, 0], ["I", "4j", 0.5, 0, 0.1532], ["F", "2d", 0.5, 0, 0.5]], "relaxed_in": "r²SCAN+rVV10", "starting_structure": "a calculated one from the Alexandria database"}, "values": {"r²SCAN_gap_without_the_coupling_eV": 2.67, "r²SCAN_gap_with_the_coupling_eV": 1.68, "valence_top_at": "near k = (0.25, 0, 0)", "conduction_bottom_at": "zone-boundary point k = (0, 0.5, 0.5)", "valence_spin_splitting_meV": 0, "valence_spin_splitting_coefficient_α_eV_Å": 0, "conduction_spin_splitting_meV": 0, "conduction_spin_splitting_coefficient_α_eV_Å": 0}, "ground_state": {"method": "r²SCAN+rVV10", "program": "dft", "energy_above_hull_meV_per_atom": 74, "magnetic_order": "none"}, "notes_on_the_results": {"notes": ["Without the coupling, the conduction edge at the zone-boundary point k = (0, 0.5, 0.5) has three levels within 702 meV. With it, the second pair of levels there lies 1.67 eV higher than the first, and the third 2.05 eV higher. The closest fit to one threefold level has a split-off energy of 1.78 eV. That doesn't count as a value, since levels so far apart may be unrelated, and fit by chance.", "Without the coupling, the valence edge isn't a threefold level that lies clear of the other bands, so it gets no split-off energy."]}, "run_times": {"this_property": ["r²SCAN single point, 2 runs (4 atoms): 7 s (64 k-points) and 12 s (288 k-points) on 4 vCPUs (Intel Xeon).", "r²SCAN single point with band energies, 4 runs (4 atoms, 64 k-points): from 7 s (bands at 7 k-points) to 15 s (bands at 94 k-points) on 4 vCPUs (Intel Xeon), summing to 43 s.", "r²SCAN+SOC single point with band energies (4 atoms, 64 k-points, with a search for the band edges over many further k-points): 9 s on 16 vCPUs (Intel Xeon).", "Together these used 6.5 vCPU-minutes."]}}